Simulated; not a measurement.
{"formula": "Sr8CuGa2", "space_group": "C2/m", "property": "orbital make-up of the electronic states", "method": {"name": "r²SCAN, with Löwdin's projections of the states", "program": "our DFT code", "known_error": "In our tests on 61 crystals, our DFT code and VASP agreed within 0.05 eV on a centre and 1 point on a share nine times in ten, but another choice of orbitals often changes a share by 10 to 60% of itself, and typically moves a centre by 0.1 eV, or by 0.3 for an early metal's d and 0.7 for a metal's p."}, "notes": ["Our DFT code projects the states on free atoms' orbitals, made orthogonal by Löwdin's method, and our own script averages over energy, so counts and shares are approximate.", "A shell's centre is the mean energy of the middle 80% of its filled states, over all its element's atoms, and its marks are the means around their 10% and 90% points. Its count includes its share of the bonds, so a formally empty shell has one too.", "Energies are from the Fermi level, and states are counted down to −12 eV, or −17 for Ga 4s and Ga 4p. A shell may have gaps between its marks, so its centre is a mean and needn't be a level. Weight in a distant band can pull a mark far out, and the centre too.", "Densities of states are of both spins, and are converged to about 5%, except beside narrow peaks and in dips. Those at the Fermi level are averaged over about 0.1 eV, so beside a steep edge they take in its tail.", "The rest of the states lies in shells that aren't named, such as most elements' outer s, or in no orbital, as between the atoms. Most metals' empty p shells aren't projected on, so their neighbours' counts and shares take in part of that weight.", "The empty d shell of Sr is projected on for the shares, and not for the counts.", "The d shell of Sr is wide enough to take in part of the neighbours' states, so its weight at the Fermi level can be too high."], "caution": "The crystal's structure or ground state is in some doubt; see the notes after the results.", "structure": {"cell": {"a": 20.331, "b": 5.54, "c": 7.784, "beta": 106.71}, "sites": [["Sr", "4i", 0.0952, 0, 0.442], ["Sr", "4i", 0.167, 0, 0.964], ["Sr", "4i", 0.2909, 0, 0.6802], ["Sr", "4i", 0.4646, 0, 0.2004], ["Cu", "2a", 0, 0, 0], ["Ga", "4i", 0.3148, 0, 0.2881]], "relaxed_in": "r²SCAN", "starting_structure": "a calculated one from the Alexandria database"}, "values": {"filled_shells": {"Cu 3d": {"electrons_per_atom": 9.9, "centre_eV": -2.45, "lower_mark_eV": -2.5, "upper_mark_eV": -2.4}, "Ga 4s": {"electrons_per_atom": 1.7, "centre_eV": -5.52, "lower_mark_eV": -5.9, "upper_mark_eV": -3.5}, "Ga 4p": {"electrons_per_atom": 3.7, "centre_eV": -0.85, "lower_mark_eV": -1.9, "upper_mark_eV": -0.2}}, "states_at_the_fermi_level_per_eV_per_atom": 0.57, "mean_states_per_eV_per_atom_in_ranges_from_the_fermi_level": {"−1.5 to 0 eV": 0.71, "−0.3 to 0 eV": 0.91, "0 to 0.3 eV": 0.34, "0 to 1.5 eV": 0.85}, "shares_at_the_fermi_level_percent": {"Sr 4d": 62, "Ga 4p": 20, "Ga 4s": 1, "the rest": 18}, "states_at_the_fermi_level_per_eV_per_atom_of_its_element": {"Sr 4d": 0.48, "Cu 3d": 0.029, "Ga 4s": 0.019, "Ga 4p": 0.61}}, "ground_state": {"method": "r²SCAN", "program": "our DFT code", "energy_above_hull_meV_per_atom": null, "magnetic_order": "antiferromagnetic"}, "notes_on_the_results": {"notes": ["Within 1.5 eV of the Fermi level the density of states, per eV and atom and averaged over about 0.1 eV, is highest (1.46) at +1.35 eV. Within 1.5 eV of the Fermi level it is lowest (0.26) at +0.15 eV.", "The remaining notes are on the crystal's structure and ground state.", "Only some starts reach its moments, and DFT often gives such a metal moments that the real one lacks, so this one's may not be real."]}, "run_times": {"this_property": ["Our DFT code, r²SCAN single point with density of states, 2 runs (11 atoms, 243 k-points, 3,328-point k-mesh for the density of states, spin-polarised): 24 to 31 min each on 16 vCPUs (Intel Xeon).", "Of these, the runs added for the analysis of the shells (methods run: r²SCAN) used 6.3 vCPU-hours.", "Of these, the runs added for the analysis of the Fermi level (methods run: r²SCAN) used 8.2 vCPU-hours.", "A calculation may also rest on runs that weren't added for it."]}}